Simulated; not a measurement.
{"formula": "V4AuZnC2", "space_group": "P-6m2", "property": "orbital make-up of the electronic states", "method": {"name": "r²SCAN, with Löwdin's projections of the states", "program": "our DFT code", "known_error": "In our tests on 61 crystals, our DFT code and VASP agreed within 0.05 eV on a centre and 1 point on a share nine times in ten, but another choice of orbitals often changes a share by 10 to 60% of itself, and typically moves a centre by 0.1 eV, or by 0.3 for an early metal's d and 0.7 for a metal's p."}, "notes": ["Our DFT code projects the states on free atoms' orbitals, made orthogonal by Löwdin's method, and our own script averages over energy, so counts and shares are approximate.", "A shell's centre is the mean energy of the middle 80% of its filled states, over all its element's atoms, and its marks are the means around their 10% and 90% points. Its count includes its share of the bonds, so a formally empty shell has one too.", "In our tests against measurement (in arXiv:1505.05245 and arXiv:2007.11150), r²SCAN put the d states of Zn and Cd 1.6 to 3.2 eV too high.", "Energies are from the Fermi level, and states are counted down to −12 eV, or −17 for V 3d, Zn 3d and C 2p. A shell may have gaps between its marks, so its centre is a mean and needn't be a level. Weight in a distant band can pull a mark far out, and the centre too.", "Densities of states are of both spins, and are converged to about 5%, except beside narrow peaks and in dips. Those at the Fermi level are averaged over about 0.1 eV, so beside a steep edge they take in its tail.", "The rest of the states lies in shells that aren't named, such as most elements' outer s, or in no orbital, as between the atoms. Most metals' empty p shells aren't projected on, so their neighbours' counts and shares take in part of that weight.", "These states are calculated without spin–orbit coupling, which would split Au 5d."], "values": {"filled_shells": {"V 3d": {"electrons_per_atom": 3.9, "centre_eV": -2.49, "lower_mark_eV": -6.5, "upper_mark_eV": -0.4}, "Au 5d": {"electrons_per_atom": 9.6, "centre_eV": -5.09, "lower_mark_eV": -6.6, "upper_mark_eV": -3.1}, "Zn 3d": {"electrons_per_atom": 9.9, "centre_eV": -6.97, "lower_mark_eV": -7.3, "upper_mark_eV": -6.6}, "C 2p": {"electrons_per_atom": 3.3, "centre_eV": -4.62, "lower_mark_eV": -6.3, "upper_mark_eV": -3.4}}, "states_at_the_fermi_level_per_eV_per_atom": 0.45, "mean_states_per_eV_per_atom_in_ranges_from_the_fermi_level": {"−1.5 to 0 eV": 0.7, "−0.3 to 0 eV": 0.49, "0 to 0.3 eV": 0.66, "0 to 1.5 eV": 0.77}, "shares_at_the_fermi_level_percent": {"V 3d": 90, "Au 5d": 2, "C 2p": 2, "the rest": 6}, "states_at_the_fermi_level_per_eV_per_atom_of_its_element": {"V 3d": 0.82, "Au 5d": 0.083, "Zn 3d": 0.013, "C 2p": 0.027}}, "structure": {"cell": {"a": 2.915, "c": 13.144}, "sites": [["V", "2g", 0, 0, 0.3359], ["V", "2h", "1/3", "2/3", 0.1717], ["Au", "1a", 0, 0, 0], ["Zn", "1d", "1/3", "2/3", 0.5], ["C", "2i", "2/3", "1/3", 0.2543]], "relaxed_in": "r²SCAN", "starting_structure": "a calculated one from the Open Quantum Materials Database"}, "ground_state": {"method": "r²SCAN", "program": "our DFT code", "energy_above_hull_meV_per_atom": 51, "magnetic_order": "none"}, "notes_on_the_results": {"notes": ["Within 1.5 eV of the Fermi level the density of states, per eV and atom and averaged over about 0.1 eV, is highest (1.12) at +0.85 eV. Within 1.5 eV of the Fermi level it is lowest (0.42) at −0.10 eV."]}, "run_times": {"this_property": ["Our DFT code, r²SCAN single point with density of states (8 atoms, 588 k-points, 3,380-point k-mesh for the density of states): 67 s on 4 vCPUs (AMD EPYC)."]}}